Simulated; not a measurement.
{"formula": "ZnSnSi2O6", "space_group": "C2/c", "property": "orbital make-up of the electronic states", "method": {"name": "r²SCAN, with Löwdin's projections of the states", "program": "our DFT code", "known_error": "In our tests on 61 crystals, our DFT code and VASP agreed within 0.05 eV on a centre and 1 point on a share nine times in ten, but another choice of orbitals often changes a share by 10 to 60% of itself, and typically moves a centre by 0.1 eV, or by 0.3 for an early metal's d and 0.7 for a metal's p."}, "notes": ["Our DFT code projects the states on free atoms' orbitals, made orthogonal by Löwdin's method, and our own script averages over energy, so counts and shares are approximate.", "A shell's centre is the mean energy of the middle 80% of its filled states, over all its element's atoms, and its marks are the means around their 10% and 90% points. Its count includes its share of the bonds, so a formally empty shell has one too.", "What a shell has below the lowest energy that is counted, as in the 2s bands of N, O and F, is left out, so its count can be short.", "In our tests against measurement (in arXiv:1505.05245 and arXiv:2007.11150), r²SCAN put the d states of Zn and Cd 1.6 to 3.2 eV too high.", "Energies are from the valence-band top, and states are counted down to −12 eV, or −17 for Zn 3d and Sn 5s. A shell may have gaps between its marks, so its centre is a mean and needn't be a level. Weight in a distant band can pull a mark far out, and the centre too.", "The shares of the highest filled and the lowest empty state are means over any states that are degenerate with them. Those within 0.3 eV can differ, since a flatter band nearby can outweigh that state.", "The rest of the states lies in shells that aren't named, such as most elements' outer s, or in no orbital, as between the atoms. Most metals' empty p shells aren't projected on, so their neighbours' counts and shares take in part of that weight.", "These states are calculated without spin–orbit coupling, which would split Sn 5p.", "The remaining notes are on the crystal's structure and ground state.", "The gap in r²SCAN is typically 20 to 30% too narrow, by our tests."], "caution": "The crystal's structure or ground state is in some doubt; see the notes after the results.", "values": {"filled_shells": {"Zn 3d": {"electrons_per_atom": 9.9, "centre_eV": -5.48, "lower_mark_eV": -6.8, "upper_mark_eV": -3.2}, "Sn 5s": {"electrons_per_atom": 1.6, "centre_eV": -3.65, "lower_mark_eV": -8.2, "upper_mark_eV": -0.1}, "Sn 5p": {"electrons_per_atom": 1.1, "centre_eV": -3.6, "lower_mark_eV": -6.8, "upper_mark_eV": -0.3}, "Si 3p": {"electrons_per_atom": 0.9, "centre_eV": -6.0, "lower_mark_eV": -8.6, "upper_mark_eV": -3.2}, "O 2p": {"electrons_per_atom": 5.2, "centre_eV": -4.24, "lower_mark_eV": -8.0, "upper_mark_eV": -1.9}}, "shares_within_0.3_eV_of_the_valence_band_top_percent": {"Sn 5s": 44, "O 2p": 38, "Sn 5p": 13, "Si 3p": 2, "Zn 3d": 1, "the rest": 4}, "shares_within_0.3_eV_of_the_conduction_band_bottom_percent": {"Sn 5p": 59, "O 2p": 12, "Si 3p": 3, "Sn 5s": 1, "the rest": 24}, "shares_of_the_highest_filled_state_percent": {"Sn 5s": 48, "O 2p": 34, "Sn 5p": 12, "Si 3p": 1, "Zn 3d": 1, "the rest": 4}, "shares_of_the_lowest_empty_state_percent": {"Sn 5p": 60, "O 2p": 8, "Si 3p": 4, "the rest": 27}}, "structure": {"cell": {"a": 10.815, "b": 9.629, "c": 5.437, "beta": 110.2}, "sites": [["Zn", "4e", 0, 0.2132, 0.25], ["Sn", "4e", 0, 0.6498, 0.25], ["Si", "8f", 0.2285, 0.0945, 0.7192], ["O", "8f", 0.0905, 0.1812, 0.6179], ["O", "8f", 0.1441, 0.3071, 0.167], ["O", "8f", 0.2277, -0.0084, 0.9586]], "relaxed_in": "r²SCAN", "starting_structure": "a calculated one from the Materials Project"}, "ground_state": {"method": "r²SCAN", "program": "our DFT code", "energy_above_hull_meV_per_atom": 86, "magnetic_order": "none"}, "notes_on_the_results": {"notes": ["The remaining notes are on the crystal's structure and ground state.", "The crystal's relaxation moved far from the starting structure."]}, "run_times": {"this_property": ["Our DFT code, r²SCAN single point with density of states (20 atoms, 80 k-points, 704-point k-mesh for the density of states): 34 s on 16 vCPUs (AMD EPYC)."]}}